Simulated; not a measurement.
{"formula": "Sr4Th3PuN8", "space_group": "R-3m", "property": "electric field gradients and quadrupole couplings", "method": {"name": "r²SCAN", "program": "dft", "known_error": "In our tests on 74 crystals, none a known magnet or with a U, 83 quadrupole couplings lay typically 10% from the measured ones, but small ones can be far off, and in four salts with nearly degenerate d orbitals Fe's Mössbauer splittings were mostly 1.6 to 3 times too large."}, "notes": ["The gradients are for atoms at rest. Vzz is the tensor's principal value of largest size. A coupling is the size of eQVzz/h, for the isotope's tabulated quadrupole moment Q (Stone, IAEA, INDC(NDS)-0833, 2021). A site's number counts its element's sites in the structure's order.", "Spin–orbit coupling is left out, which can move the gradients at and beside Th and Pu. In our tests it moved some heavy elements' by next to nothing, and Bi's in Bi₂Se₃ by over half.", "We haven't compared a gradient at Th with measurement, so the known error doesn't cover it.", "The remaining notes are on the crystal's structure and ground state.", "A partly filled 5f shell has several states in r²SCAN, and a calculation can end in one that is up to 0.1 eV per atom above the lowest, with another gap and another ranking of the magnetic orders.", "r²SCAN puts the filled 5f levels of plutonium too high and the empty ones too low, so the real gap may be much wider than r²SCAN's.", "With spin–orbit coupling a gap in r²SCAN is usually too narrow, so it needn't be nearer the real one than the gap without.", "r²SCAN can choose the wrong magnetic order, or give one to a crystal that really has none."], "caution": "The crystal's structure or ground state is in some doubt; see the notes after the results.", "structure": {"cell": {"a": 7.382, "c": 18.185}, "sites": [["Sr", "3a", 0, 0, 0], ["Sr", "9e", 0.5, 0, 0], ["Th", "9d", 0.5, 0, 0.5], ["Pu", "3b", 0, 0, 0.5], ["N", "6c", 0, 0, 0.2369], ["N", "18h", 0.1635, 0.8365, 0.5695]], "relaxed_in": "r²SCAN", "starting_structure": "a calculated one from the Alexandria database"}, "values": {"sites": {"Sr1": {"Vzz_1e21_V_per_m2": -4.71, "asymmetry": 0.36, "isotope": "87Sr", "quadrupole_coupling_size_MHz": 34.7, "highest_NQR_line_MHz": 5.73}, "Sr2": {"Vzz_1e21_V_per_m2": -5.76, "asymmetry": 0.19, "isotope": "87Sr", "quadrupole_coupling_size_MHz": 42.5, "highest_NQR_line_MHz": 7.06}, "Th": {"Vzz_1e21_V_per_m2": 39.9, "asymmetry": 0.17, "isotope": "229Th", "quadrupole_coupling_size_MHz": 3003, "highest_NQR_line_MHz": 896}, "Pu": {"Vzz_1e21_V_per_m2": null}, "N1": {"Vzz_1e21_V_per_m2": 1.2, "asymmetry": 0.08, "Vzz_axis": "along c", "isotope": "14N", "quadrupole_coupling_size_MHz": 0.591, "highest_NQR_line_MHz": 0.455}, "N2": {"Vzz_1e21_V_per_m2": 1.57, "asymmetry": 0.41, "Vzz_axis": "at 24° to its shortest bond (to Pu)", "isotope": "14N", "quadrupole_coupling_size_MHz": 0.774, "highest_NQR_line_MHz": 0.66}}}, "ground_state": {"method": "r²SCAN", "program": "dft", "energy_above_hull_meV_per_atom": 18, "magnetic_order": "ferromagnetic", "kind_of_order_is_decided_in_this_method": false}, "notes_on_the_results": {"notes": ["In 10²¹ V/m², Vzz comes out as +34.9 (asymmetry 0.19) at Pu. That isn't given as a value, since the f shell may be partly filled, and this calculation can't be relied on for which of its orbitals are filled.", "By Löwdin's projections, N1's p orbital along the axis of Vzz holds 1.36 electrons, and the two across it 1.40 each on average; N2's p orbital along the axis of Vzz holds 1.35 electrons, and the two across it 1.39 each on average. These counts move charge from anions to cations, so they compare only between sites with like neighbours, and to about 0.03 electron. In our tests an imbalance of under 0.2 electron followed the gradient poorly.", "The gradients are those of the magnetic state, whose order, uneven filling of the orbitals or slight distortion can give a site a gradient or an asymmetry that the structure's symmetry forbids. Where it makes a site's atoms differ, the largest is given. Vzz runs from +1.21 to +1.57 at N2, from −5.76 to −5.41 at Sr2 and from +37.0 to +39.9 at Th. An NQR line leaves out the hyperfine field of that order, which would split it.", "The remaining notes are on the crystal's structure and ground state.", "The ground state's moments on plutonium are the spins alone, without the orbital moments that spin–orbit coupling brings. The real moments on plutonium, and their order, may be quite different, or they may vanish.", "The magnetic order is undecided, since the lowest states are too close to rank with confidence.", "The gap depends on the order: in r²SCAN and on the same k-points, another state, with opposed spins and no net moment, has a gap that is 0.18 eV wider.", "A distortion to a lower symmetry shifts atoms by up to 0.04 Å, which is averaged out in the structure that is given."]}, "run_times": {"this_property": ["r²SCAN single point with electric field gradients (32 atoms, 64 k-points, spin-polarised): 2.0 min on 16 vCPUs (Intel Xeon).", "r²SCAN single point (32 atoms, 64 k-points, spin-polarised): 2.1 min on 16 vCPUs (Intel Xeon).", "Together these used 66 vCPU-minutes."]}}